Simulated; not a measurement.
{"title": "Electromigration: the electrons' wind on dissolved Ta as it jumps into a vacancy of Ru", "method": "Plane-wave PAW DFT, at 570 eV with a Fermi–Dirac smearing of 0.1 eV and no spin–orbit coupling, in a cell of 72 sites at the cold lattice. r²SCAN relaxed this named jump's ends, from shaken starts, and its path, by a nudged elastic band of five images, and searched its start and top for lower electronic states. Other routes through the crystal weren't searched here. On a spline through that band, and with no further relaxation, 9 images (half of them by symmetry) gave self-consistent Hamiltonians on 6×6×6 k-points, which the program projected on s, p and d orbitals on 2×2×2. The highest energy is that of a parabola through the top three. The wind is from our own script, and not from that program. It sets each Hamiltonian into the infinite crystal, solves for the scattered waves at the Fermi level (broadened by 0.06 eV) to all orders, fills them as a current would with one relaxation time for all, and sums their work on the atom and its yielding neighbours. Between images it interpolates the Hamiltonians by a cubic, and takes more points of that wherever the force peaks. PBEsol, RPBE and LAK take the same path, scaled to each one's own volume of the crystal, and start from the same spin state. This is a jump in the bulk, whereas atoms in a thin line mostly move along its boundaries and faces. LAK's energies aren't given.", "our tests": "From cells of 64 sites to ones of 108 or 125, r²SCAN's K changed by 1 to 11% for the own atoms of Al, Cu and Mo, by 9 µΩ·cm (over half of a value near zero) for Rh's, and by 40% for Ni in NiAl. From about 100 sites to twice as many, it changed by 7% for that jump and by 4% for one of Al in CuAl2. Twice as many images changed it by 2% or less for Mn in Cu and Nb in Al3Nb, by 3 and 12 µΩ·cm (17% and nearly all, of values near zero) for Ir in IrAl and Rh in RhSi, and by 6 to 48% for Co in Cu, Rh, Ir, W and Co2Si, whose electronic state seems to switch on the way. A band of 11 images changed it by at most 5% in five crooked jumps, and twice the broadening raised Mo's by 11%. On unrelaxed jumps in PBEsol, a rough second route through the program's own linear response gave the force at the top within about 15% in Cu and Al and 35% in Mo. The single relaxation time is untested, and matters most where electrons and holes nearly cancel.", "lab check": "This method missed its lab check. Against 14 firmly measured effective charges times resistivities, nearly all in noble or simple metals, the main method had the wrong sign in 1 (sodium, whose cold cell distorted), and erred by a factor of 1.7 on average, with a wrong sign counted as tenfold. Against 14 less certain ones it had the wrong sign in 4, and the factor was 3.3. In transition metals its sign was wrong in 3 of 4. Most measurements include the direct force, and laboratories differ severalfold. We found none for Ru, Mo, Rh, Ir, W or a compound.", "host": {"formula": "Ru", "structure": "hcp", "space group": "P6_3/mmc (194)", "a, b and c in r²SCAN, Å": [2.705, 2.705, 4.264]}, "jump": {"sites": "from the Ru site to another", "length, Å": 2.7, "in units of a, b and c": [1.0, 1.0, 0.0], "its path, in r²SCAN": "With its copies this jump leads only within layers."}, "result": {"about": "K is the current's work over the whole jump, divided by the jump's length, the charge e and the current density. It's negative where the atom is pushed along the electrons' flow, towards the anode, and K over the metal's resistivity is the wind's part of this jump's effective charge Z*. The field's direct force isn't in it. An element's measured Z* combines all the jumps that carry it through the crystal, and a solute's also has the flow of vacancies around it.", "the wind's coefficient K, in µΩ·cm, for a current along the jump": {"r²SCAN": 104, "PBEsol": 98, "RPBE": 104, "LAK": 113}, "K with the Fermi level 0.05 eV lower and higher, in r²SCAN": [103, 105], "direction": "As calculated, with the current along the jump, the wind pushes it against the electrons' flow in each method, and their range is 14% of their mean. K's real sign may be the opposite, since this method often had the wrong sign against the few, uncertain measurements in transition metals.", "the size of its mean force at 10 MA/cm², in r²SCAN, eV/µm": 0.1, "the highest energy over the start, with no current, eV": {"r²SCAN": 1.64, "PBEsol": 1.64, "RPBE": 1.5}, "rates": {"about": "The common logarithm of (kT/h) exp(−E/kT), per second, for this jump once the vacancy is there, with the highest energy as E. The prefactor is assumed, so it may be a power of ten or two off. In our tests, larger cells changed such barriers by up to 7%, or by up to about 2.5 powers of ten at 105 °C.", "105 °C": {"r²SCAN": -9.0, "PBEsol": -9.0, "RPBE": -7.1}, "400 °C": {"r²SCAN": 0.9, "PBEsol": 0.9, "RPBE": 1.9}}}, "along the path, in r²SCAN": {"the atom's progress along the jump at each image, Å": [0.11, 0.4, 0.71, 1.03, 1.36, 1.68, 2.01, 2.32, 2.6], "energy at each image, eV": [0.0, 0.24, 0.78, 1.37, 1.64, 1.37, 0.78, 0.24, 0.0], "K in each stretch between images, µΩ·cm": [161, 149, 87, 62, 62, 87, 149, 161], "its nearest atoms in r²SCAN, Å": {"at the start": ["2 Ru at 2.65", "1 Ru at 2.67", "2 Ru at 2.68", "1 Ru at 2.71", "2 Ru at 2.72", "1 Ru at 2.76", "1 Ru at 2.78", "1 Ru at 2.85"], "at the top": ["1 Ru at 2.43", "2 Ru at 2.48", "1 Ru at 2.52", "4 Ru at 2.89"]}, "the whole defect's resistivity, µΩ·cm per at.%": {"by our script, with Ziman's formula, along the jump": {"at the start": 9.14, "at the middle image": 11.7}, "at the start, as a mean over directions": {"by that formula": 9.16, "by the program's own solver, in r²SCAN": 8.87}}}, "series": ["The electrons' wind on dissolved Ta in conductors for wiring", "The electrons' wind on atoms that jump 2.70 Å into a vacancy of Ru"], "structures, in r²SCAN": {"crystal": {"primitive vectors, Å": [[2.7045, 0.0, 0.0], [-1.3523, 2.3422, 0.0], [0.0, 0.0, 4.2635]], "atoms, Å": ["Ru 0 1.5615 1.0659", "Ru 1.3523 0.7807 3.1976"], "supercell, in primitive vectors": [[2, 4, 0], [-4, -2, 0], [0, 0, 3]]}, "the jump's two sites, Å": [[0.0, 1.5615, 1.0659], [1.3523, 3.9036, 1.0659]], "the atom and its nearest at the start, from its first site": ["Ta 0.045 0.101 0", "Ru 0.008 1.606 2.177", "Ru 0.008 1.606 -2.177", "Ru -1.365 2.371 0", "Ru 1.373 -0.777 2.16", "Ru 1.374 -0.777 -2.159", "Ru 2.75 -0.012 0", "Ru -1.36 -0.793 -2.148", "Ru -1.361 -0.793 2.149", "Ru -2.708 0.008 0", "Ru 1.347 -2.354 0", "Ru -1.355 -2.377 0", "Ru 2.66 1.574 2.112", "Ru 2.66 1.574 -2.112", "Ru -2.703 1.558 2.13", "Ru -2.703 1.558 -2.13", "Ru 0 -3.114 2.127", "Ru 0 -3.114 -2.127", "Ru -0.001 0.003 -4.256", "Ru -0.002 0.003 4.256"], "the atom and its nearest at the top, from its first site": ["Ta 0.77 1.117 -0.001", "Ru 2.874 -0.096 0", "Ru -0.048 1.59 -2.297", "Ru -0.049 1.59 2.296", "Ru -1.41 2.375 0", "Ru 2.684 1.558 -2.126", "Ru 1.345 -0.762 2.124", "Ru 1.346 -0.764 -2.125", "Ru 2.684 1.558 2.126", "Ru 4.045 2.349 0", "Ru 1.342 -2.335 0", "Ru 1.369 3.856 -2.116", "Ru 1.368 3.856 2.117", "Ru -1.305 -0.772 -2.117", "Ru -1.306 -0.773 2.117", "Ru -2.662 -0.011 0", "Ru 0.032 4.655 0"]}, "run_times": ["r²SCAN relaxation of the perfect crystal (2 atoms): 9 s on 8 vCPUs (AMD EPYC).", "r²SCAN relaxations and nudged elastic band in the DFT code (71 atoms): 8,176 s on 16 vCPUs (Intel Xeon 6975P-C).", "r²SCAN single points along a jump, with their models in local orbitals, in the DFT code (71 atoms): 2,788 s on 16 vCPUs (Intel Xeon 6975P-C).", "PBEsol stresses of the perfect crystal, for its volume, in the DFT code (2 atoms): 14 s on 8 vCPUs (AMD EPYC).", "PBEsol single points along a jump, with their models in local orbitals, in the DFT code (71 atoms): 3,189 s on 16 vCPUs (Intel Xeon).", "RPBE stresses of the perfect crystal, for its volume, in the DFT code (2 atoms): 15 s on 8 vCPUs (AMD EPYC).", "RPBE single points along a jump, with their models in local orbitals, in the DFT code (71 atoms): 2,805 s on 16 vCPUs (Intel Xeon).", "LAK stresses of the perfect crystal, for its volume, in the DFT code (2 atoms): 19 s on 8 vCPUs (AMD EPYC).", "LAK single points along a jump, with their models in local orbitals, in the DFT code (71 atoms): 2,688 s on 16 vCPUs (Intel Xeon).", "r²SCAN residual resistivity in the DFT code (71 atoms): 534 s on 16 vCPUs (Intel Xeon)."]}